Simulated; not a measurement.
{"formula": "Sc2AgZn", "space_group": "Pmma", "property": "relaxed structure and formation energy", "method": {"name": "r²SCAN", "program": "dft", "known_error": "On alloys and other crystals with few anions or none in our tests, it missed measured formation enthalpies by 0.05 eV per atom and volumes by 1.5% on average. Its competing phases and elements may have used any of our builds. Put on one zero, their energies agreed within 0.13 meV per atom in nine of ten, but about one magnetic run in fifty ended in another state."}, "notes": ["A learned potential took the relaxation's first steps, and DFT finished it. No distortion of lower symmetry was looked for, except any that an order of spins or orbitals brings, so the crystal may be unstable against one.", "The hull is built from a list of measured and predicted phases of these elements, in the same method. Most of those were relaxed by a learned potential and then loosely by DFT, which in a few left the potential's cell as it was.", "In our tests the cohesive energies of 22 transition metals missed by 0.4 eV per atom on average, and a compound carries its elements' errors in proportion.", "The states at the Fermi level are averaged over about 0.1 eV.", "A label such as Sc1 counts that element's sites, in the structure's order.", "The formation energy is relative to hcp Sc (ferromagnetic in r²SCAN, unlike the real metal; the moments lower that metal by about 40 meV per Sc atom), fcc Ag and hcp Zn."], "values": {"formation_energy_eV_per_atom": -0.336, "energy_above_hull_meV_per_atom": 2, "cohesive_energy_eV_per_atom": 3.44, "band_gap_eV": 0.0, "states_at_fermi_level_per_eV_per_atom": 0.64, "unenhanced_sommerfeld_coefficient_mJ_per_K2_per_mol_of_atoms": 1.52, "density_g_per_cm3": 5.69, "volume_Å3_per_atom": 19.21, "magnetic_order": "none", "dimensions_of_bonding": 3, "is_polar": false, "nearest_neighbours_Å": {"Sc–Zn": 2.85, "Sc–Ag": 2.92}, "neighbours": {"Sc1": "6 Zn (2 at 2.85 and 4 at 2.92 Å), 2 Ag at 2.98 Å and 6 Sc (2 at 3.34, 2 at 3.35 and 2 at 3.37 Å)", "Sc2": "2 Zn at 2.92 Å, 6 Ag (4 at 2.92 and 2 at 2.96 Å) and 6 Sc (2 at 3.35, 2 at 3.37 and 2 at 3.48 Å)", "Ag": "8 Sc (4 at 2.92, 2 at 2.96 and 2 at 2.98 Å), 4 Ag (2 at 3.33 and 2 at 3.37 Å) and 2 Zn at 3.45 Å", "Zn": "8 Sc (2 at 2.85 and 6 at 2.92 Å), 4 Zn (2 at 3.29 and 2 at 3.37 Å) and 2 Ag at 3.45 Å"}, "lowest_mixture_of_other_formulas": [{"formula": "Sc3Ag2Zn", "space_group": "P4/mmm", "share_of_atoms": 0.5, "formation_energy_eV_per_atom": -0.315, "structure_is_from": "Alexandria"}, {"formula": "Sc3AgZn2", "space_group": "P4/mmm", "share_of_atoms": 0.5, "formation_energy_eV_per_atom": -0.363, "structure_is_from": "Alexandria"}], "energy_above_that_mixture_meV_per_atom": 2}, "structure": {"cell": {"a": 4.767, "b": 3.368, "c": 9.572}, "sites": [["Sc", "2e", 0.25, 0, 0.1222], ["Sc", "2e", 0.25, 0, 0.6325], ["Ag", "2f", 0.25, 0.5, 0.3785], ["Zn", "2f", 0.25, 0.5, 0.8816]], "relaxed_in": "r²SCAN", "before_relaxation": {"source": "a calculated one from the Alexandria database", "space_group": "Pmma", "cell": {"a": 4.792, "b": 3.394, "c": 9.609}, "sites": [["Sc", "2e", 0.25, 0, 0.1207], ["Sc", "2e", 0.25, 0, 0.6318], ["Ag", "2f", 0.25, 0.5, 0.3762], ["Zn", "2f", 0.25, 0.5, 0.8798]]}}, "notes_on_the_results": {"notes": ["Another structure of this formula, one from the Materials Project in space group Fm-3m, lies 11 meV per atom above the crystal.", "No lower state came from starting with parallel or opposed spins."]}, "run_times": {"relaxation_and_ground_state": ["The learned potential PET-MAD, first guess at the structure, which DFT may not use (8 atoms): 9 s on 4 vCPUs (Intel Xeon).", "r²SCAN single point, 10 runs (8 atoms): from 9 s (216 k-points, light settings) to 24 s (216 k-points, spin-polarised, light settings) on 4 vCPUs (Intel Xeon), summing to 2.7 min.", "r²SCAN single point, 2 runs (16 atoms, 120 k-points, spin-polarised, light settings): 8 to 45 s each on 16 vCPUs.", "r²SCAN relaxation (8 atoms, 240 k-points, 6 steps): 7 s on 16 vCPUs (AMD EPYC).", "r²SCAN single point with band energies (8 atoms, 288 k-points, bands at 261 k-points): 7 s on 16 vCPUs (Intel Xeon).", "Together these used 29 vCPU-minutes."]}}